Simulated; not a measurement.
{"formula": "AgAlS2", "space_group": "I-42d", "property": "point defect", "of": {"defect": "S vacancy"}, "method": {"name": "DD-RSH-CAM supercell at one k-point, with the atoms held where r²SCAN left them after a search in PBEsol, and corrected for its size", "program": "VASP 6.6.1, with our DFT code for the band gap and the permittivities, and pydefect 0.10.1 for the correction", "known_error": "Seven anion vacancies' levels were 0.2 eV from measured ones on average."}, "notes": ["Charges from +2 to −4 were calculated, in a supercell of 48 atoms whose images lie 10.4 Å apart. There, at one mean-value k-point, away from Γ, VASP relaxed 19 defect structures with PBEsol, and then, with r²SCAN, the best at each charge that the defect held. A relaxation stops, often at its first step in the second functional, once it is predicted to gain under 4 meV more in the first or 8 meV in the second, and that gain is counted. One that runs out of steps may have up to 50 meV left. The size correction (after Kumagai and Oba) uses a static permittivity of 7.5 to 7.7 by axis.", "Only the nearest neighbours are listed, so longer bonds may be left out.", "The remaining notes are on the crystal's structure and ground state.", "r²SCAN puts Cu's and Ag's filled d levels too high, so such a compound's gap is typically 0.6 to 1.1 eV too narrow, and can close."], "values": {"host_band_gap_eV": 3.85, "stable_charges": [2, 0, -1], "transition_levels": [{"charges": "+2/0", "above_valence_band_eV": 1.55, "below_conduction_band_eV": 2.3}, {"charges": "0/-1", "above_valence_band_eV": 3.14, "below_conduction_band_eV": 0.71}]}, "structure": {"cell": {"a": 5.732, "c": 10.34}, "sites": [["Ag", "4a", 0, 0, 0], ["Al", "4b", 0, 0, 0.5], ["S", "8d", 0.2953, 0.25, 0.125]], "relaxed_in": "r²SCAN", "starting_structure": "a measured one from the Crystallography Open Database"}, "ground_state": {"method": "r²SCAN", "program": "our DFT code", "energy_above_hull_meV_per_atom": 0, "magnetic_order": "none"}, "notes_on_the_results": {"notes": ["VASP then ran DD-RSH-CAM on six of the defect's structures and on the perfect cell, with the atoms held. Those are the states that were stable in r²SCAN or might become so, and the hybrid hasn't tested any other charge. The valence-band top is the perfect cell's highest level, moved by r²SCAN's step from its k-point to the true top, and the gap of 3.8 eV is DD-RSH-CAM's by our DFT code. DD-RSH-CAM's share of exact exchange falls from 100% at short range to 19% at long range, which is the inverse of the crystal's electronic permittivity, and is half way between at 0.4 Å.", "As the Fermi level rises through the gap, the defect's charge goes from +2 to 0, then −1. (+2/0) lies 1.55 eV above the valence-band top and 2.30 eV below the conduction-band bottom. It takes more than one electron at once (negative U), and there the charge +1 lies 1.02 eV higher. (0/−1) lies 3.14 eV above the valence-band top and 0.71 eV below the conduction-band bottom.", "Counting from the valence-band top, the study from r²SCAN's energies, in HSE06's gap of 3.2 eV, has (+2/0) at 0.96 eV; (0/−1) at 2.64 eV. That puts (+2/0) 2.20 eV and (0/−1) 0.51 eV below HSE06's conduction-band bottom.", "At a charge of +2, its 2 nearest Al (at first 2.26 Å away) move about 0.85 Å outwards, and its 2 nearest Ag (at first 2.57 Å away) move about 0.65 Å outwards. At a charge of 0, one Ag atom nearby moves 1.3 Å towards the site, and then has 2 S at 2.64 to 2.97 Å, 1 Ag at 2.66 Å and 2 Al at 2.82 to 2.87 Å, while one other Ag atom moves 1.2 Å towards the site. At a charge of −1, with one unpaired electron and 62% of the atoms' spin on two Al and two Ag, one Ag atom nearby moves 1.4 Å towards the site, and then has 2 Al at 2.64 to 2.85 Å, 2 Ag at 2.67 to 3.14 Å and 2 S at 2.69 to 3.09 Å, while one other Ag atom moves 1.4 Å towards the site."]}, "run_times": {"this_property": ["Our DFT code, r²SCAN DFPT permittivity and Born charges with their ground state (8 atoms, 5×5×5 k-mesh, 5×5×5 k-mesh for the density and further k-points of its own for the field's response): 23 s on 16 vCPUs (Intel Xeon).", "Our DFT code, RPA@r²SCAN dielectric matrix at one q-point with its ground state (8 atoms, 4 k-points, 709 empty bands, 150 eV screening cutoff): 8 s on 16 vCPUs (AMD EPYC).", "Our DFT code, DD-RSH-CAM single point (8 atoms, 75 k-points): 18 s on 16 vCPUs (AMD EPYC).", "Our DFT code, DD-RSH-CAM's screened stand-in single point with band energies (8 atoms, 75 k-points, bands at 2 k-points): 32 s on 16 vCPUs (AMD EPYC).", "Our DFT code, r²SCAN single point (8 atoms, 75 k-points): 3 s on 4 vCPUs (AMD EPYC).", "Our DFT code, HSE06 single point with band energies (8 atoms, 75 k-points, bands at 2 k-points): 19 s on 16 vCPUs (AMD EPYC).", "Our DFT code, r²SCAN single point with band energies (8 atoms, 5×5×5 k-mesh, bands at 4 k-points): 4 s on 4 vCPUs (AMD EPYC).", "Our DFT code, r²SCAN DFPT Γ-point phonons, permittivity and Born charges with their ground state (8 atoms, 5×5×5 k-mesh, 5×5×5 k-mesh for the density and further k-points of its own for the field's response): 40 s on 16 vCPUs (Intel Xeon).", "pydefect, finite-size charge corrections, 30 runs: 1 to 2 s each on 4 vCPUs (AMD EPYC), summing to 56 s.", "Its runs, timed or not, include those on the perfect crystal, and the semilocal search for the defect's structures."]}}